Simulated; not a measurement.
{"formula": "PbB2O3F2", "space_group": "P31m", "property": "orbital make-up of the electronic states", "method": {"name": "r²SCAN, with Löwdin's projections of the states", "program": "our DFT code", "known_error": "In our tests on 61 crystals, our DFT code and VASP agreed within 0.05 eV on a centre and 1 point on a share nine times in ten, but another choice of orbitals often changes a share by 10 to 60% of itself, and typically moves a centre by 0.1 eV, or by 0.3 for an early metal's d and 0.7 for a metal's p."}, "notes": ["Our DFT code projects the states on free atoms' orbitals, made orthogonal by Löwdin's method, and our own script averages over energy, so counts and shares are approximate.", "A shell's centre is the mean energy of the middle 80% of its filled states, over all its element's atoms, and its marks are the means around their 10% and 90% points. Its count includes its share of the bonds, so a formally empty shell has one too.", "What a shell has below the lowest energy that is counted, as in the 2s bands of N, O and F, is left out, so its count can be short.", "Energies are from the valence-band top, and states are counted down to −12 eV, or −17 for Pb 6s. A shell may have gaps between its marks, so its centre is a mean and needn't be a level. Weight in a distant band can pull a mark far out, and the centre too.", "The shares of the highest filled and the lowest empty state are means over any states that are degenerate with them. Those within 0.3 eV can differ, since a flatter band nearby can outweigh that state.", "The rest of the states lies in shells that aren't named, such as most elements' outer s, or in no orbital, as between the atoms.", "These states are calculated without spin–orbit coupling, which would split Pb 6p.", "The remaining notes are on the crystal's structure and ground state.", "The gap in r²SCAN is typically 20 to 30% too narrow, by our tests.", "With spin–orbit coupling a gap in r²SCAN is usually too narrow, so it needn't be nearer the real one than the gap without."], "structure": {"cell": {"a": 4.527, "c": 4.716}, "sites": [["Pb", "1a", 0, 0, 0], ["B", "2b", "1/3", "2/3", 0.4364], ["O", "3c", 0.3998, 0, 0.3381], ["F", "2b", "1/3", "2/3", 0.7451]], "relaxed_in": "r²SCAN", "starting_structure": "a calculated one from the Open Quantum Materials Database"}, "values": {"filled_shells": {"Pb 6s": {"electrons_per_atom": 1.9, "centre_eV": -4.33, "lower_mark_eV": -7.2, "upper_mark_eV": -0.3}, "Pb 6p": {"electrons_per_atom": 0.8, "centre_eV": -2.77, "lower_mark_eV": -5.8, "upper_mark_eV": -0.5}, "B 2p": {"electrons_per_atom": 1.0, "centre_eV": -5.57, "lower_mark_eV": -7.5, "upper_mark_eV": -2.5}, "O 2p": {"electrons_per_atom": 4.9, "centre_eV": -2.82, "lower_mark_eV": -7.3, "upper_mark_eV": -0.5}, "F 2p": {"electrons_per_atom": 5.5, "centre_eV": -3.79, "lower_mark_eV": -6.4, "upper_mark_eV": -1.5}}, "shares_within_0.3_eV_of_the_valence_band_top_percent": {"O 2p": 60, "Pb 6s": 18, "F 2p": 13, "Pb 6p": 5, "B 2p": 1, "the rest": 3}, "shares_within_0.3_eV_of_the_conduction_band_bottom_percent": {"Pb 6p": 76, "O 2p": 4, "F 2p": 3, "B 2p": 3, "Pb 6s": 1, "the rest": 12}, "shares_of_the_highest_filled_state_percent": {"O 2p": 49, "Pb 6s": 25, "F 2p": 20, "Pb 6p": 4, "B 2p": 1, "the rest": 2}, "shares_of_the_lowest_empty_state_percent": {"Pb 6p": 76, "F 2p": 4, "B 2p": 3, "O 2p": 3, "the rest": 13}}, "ground_state": {"method": "r²SCAN", "program": "our DFT code", "energy_above_hull_meV_per_atom": 0, "magnetic_order": "none"}, "run_times": {"this_property": ["Our DFT code, r²SCAN single point with density of states (8 atoms, 294 k-points, 2,352-point k-mesh for the density of states): 8 s on 16 vCPUs (AMD EPYC)."]}}